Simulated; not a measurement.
{"formula": "IrGa3", "space_group": "Cmcm", "property": "Bader charges", "method": {"name": "r²SCAN, with Bader's analysis of the density", "program": "our DFT code", "known_error": "In our tests on over 100 crystals, our DFT code's and VASP's mean charges of an element differed by 0.01 e in the median, and by about 0.3 e at most, in perchlorates, where our DFT code's match a calculation with all the electrons."}, "notes": ["Sites are numbered by element in the order of the structure's list, and are given only where an element's atoms differ by 0.05 e or more.", "A Bader charge is not an oxidation state: in a salt it's usually smaller, and in an alloy it also counts how the atoms share the space.", "Our own script averages the atoms' charges, and gives any maximum of the density on a bond between two like atoms of a non-metal or metalloid to those atoms.", "Electrons between the atoms, as in an electride, count as an atom's unless the density has a maximum there.", "The values leave out spin–orbit coupling."], "caution": "The crystal's structure or ground state is in some doubt; see the notes after the results.", "structure": {"cell": {"a": 3.582, "b": 8.849, "c": 8.109}, "sites": [["Ir", "4c", 0, 0.2249, 0.25], ["Ga", "4c", 0, 0.9403, 0.25], ["Ga", "8f", 0, 0.3593, 0.5405]], "relaxed_in": "r²SCAN", "starting_structure": "a calculated one from the Alexandria database"}, "values": {"mean_charges_e": {"Ir": -1.34, "Ga": 0.45}, "charges_of_unlike_sites_e": {"Ga1": 0.57, "Ga2": 0.39}, "mean_basin_volumes_Å3": {"Ir": 21.2, "Ga": 14.3}}, "ground_state": {"method": "r²SCAN", "program": "our DFT code", "energy_above_hull_meV_per_atom": 21, "magnetic_order": "none"}, "notes_on_the_results": {"notes": ["The remaining notes are on the crystal's structure and ground state.", "Another structure of this formula, one built by analogy with a form of IrIn₃, in space group Pnma, lies 13 meV per atom below the crystal."]}, "run_times": {"this_property": ["Our DFT code, r²SCAN single point with Bader charges (8 atoms, 640 k-points): 62 s on 4 vCPUs (Intel Xeon)."]}}